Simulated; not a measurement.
{"formula": "V3ZnN", "space_group": "Cmcm", "property": "electric field gradients and quadrupole couplings", "method": {"name": "r²SCAN", "program": "dft", "known_error": "In our tests on 74 crystals, none a known magnet or with a U, 83 quadrupole couplings lay typically 10% from the measured ones, but small ones can be far off, and in four salts with nearly degenerate d orbitals Fe's Mössbauer splittings were mostly 1.6 to 3 times too large."}, "notes": ["The gradients are for atoms at rest. Vzz is the tensor's principal value of largest size. A coupling is the size of eQVzz/h, for the isotope's tabulated quadrupole moment Q (Stone, IAEA, INDC(NDS)-0833, 2021). A site's number counts its element's sites in the structure's order.", "The gradients are those of the magnetic state, whose order, uneven filling of the orbitals or slight distortion can give a site a gradient or an asymmetry that the structure's symmetry forbids. Where it makes a site's atoms differ, the largest is given. An NQR line leaves out the hyperfine field of that order, which would split it."], "caution": "Some of these results are doubtful; see the notes after them.", "structure": {"cell": {"a": 2.89, "b": 10.073, "c": 8.073}, "sites": [["V", "4c", 0, 0.0335, 0.25], ["V", "8f", 0, 0.3709, 0.026], ["Zn", "4c", 0, 0.7524, 0.25], ["N", "4a", 0, 0, 0]], "relaxed_in": "r²SCAN", "starting_structure": "a calculated one from the Alexandria database"}, "values": {"sites": {"V1": {"Vzz_1e21_V_per_m2": 4.77, "asymmetry": 0.38, "Vzz_axis": "along b", "isotope": "51V", "quadrupole_coupling_size_MHz": 6.0, "highest_NQR_line_MHz": 1.27}, "V2": {"Vzz_1e21_V_per_m2": 4.05, "asymmetry": 0.39, "Vzz_axis": "along c", "isotope": "51V", "quadrupole_coupling_size_MHz": 5.09, "highest_NQR_line_MHz": 1.07}, "Zn": {"Vzz_1e21_V_per_m2": 6.46, "asymmetry": 0.69, "isotope": "67Zn", "quadrupole_coupling_size_MHz": 19.0, "highest_NQR_line_MHz": 5.3}, "N": {"Vzz_1e21_V_per_m2": 0.6, "asymmetry": 0.33, "isotope": "14N", "quadrupole_coupling_size_MHz": 0.295, "highest_NQR_line_MHz": 0.245}}}, "ground_state": {"method": "r²SCAN", "program": "dft", "energy_above_hull_meV_per_atom": 73, "magnetic_order": "antiferromagnetic"}, "notes_on_the_results": {"notes": ["By Löwdin's projections, V1's d orbitals hold 4.00 electrons, and dxy + dx²−y² − (dxz + dyz)/2 − dz² is +0.01, with z along the axis of Vzz; V2's d orbitals hold 4.01 electrons, and dxy + dx²−y² − (dxz + dyz)/2 − dz² is −0.11, with z along the axis of Vzz. These counts move charge from anions to cations, so they compare only between sites with like neighbours, and to about 0.03 electron. A positive imbalance makes Vzz more positive, but uneven p orbitals, which aren't counted, often outweigh it.", "At Zn and N, a coarser mesh of k-points may change the gradient by up to a quarter, or by 0.04 × 10²¹ V/m² where it is small.", "The remaining notes are on the crystal's structure and ground state.", "DFT often gives a metal weak moments that the real one lacks, so this one's may not be real."]}, "run_times": {"this_property": ["r²SCAN single point with electric field gradients, 2 runs (10 atoms, spin-polarised): 2.7 min (1,536 k-points) and 4.5 min (3,200 k-points) on 16 vCPUs (AMD EPYC).", "r²SCAN single point (10 atoms, 800 k-points, spin-polarised): 69 s on 16 vCPUs (AMD EPYC).", "Together these used 2.2 vCPU-hours."]}}